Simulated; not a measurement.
{"formula": "LuWO4", "space_group": "I4_1/a", "property": "phonon spectrum", "method": {"name": "harmonic phonons by finite displacements in r²SCAN+U", "program": "Our DFT code for the forces and phonopy 4.13 for the interpolation, with our own scripts for the force constants and sums", "known_error": "In our tests of r²SCAN, 11 of 136 crystals with a measured structure had an imaginary mode, and in 7 crystals whose lowest mode was at 20i to 73i cm⁻¹, VASP's lay within 9 cm⁻¹ of it."}, "notes": ["The force constants are from frozen waves at 8 distinct wavevectors, on a superlattice that is at least 10 Å across.", "Its magnetic state has less symmetry than its space group, as has any distortion that comes with it, which can split modes, and where it makes two kinds of one named point, the softer is listed.", "The LO–TO splitting is from Born charges and ε∞ found by perturbation theory in our DFT code with PBEsol+U, on the crystal as relaxed in PBEsol+U, with a U of 6.2 eV on W, so the longitudinal modes and the highest frequency are less sure than the rest.", "The zone's boundary is listed only where a wave doubles the cell.", "The dispersion's lines are in the reciprocal axes of the conventional cell, and run from Γ up to the wave that doubles the primitive cell. A point with * is interpolated, which is least sure for the lowest branches, and can make a real mode imaginary. At ζ = 0 the longitudinal modes have their shift for that direction. The moments make some equivalent directions unlike. Each line is only one of those, and its indices don't say which.", "A negative frequency is an imaginary one.", "Wavevectors q are in the reciprocal axes of the conventional cell.", "The values leave out spin–orbit coupling.", "The remaining notes are on the crystal's structure and ground state.", "The gap in r²SCAN+U may be too narrow, but a U on Mo or W can also open a gap in a crystal that is really a metal.", "The magnetic orders were compared without spin–orbit coupling, which is strong on W, and can change which is lowest.", "r²SCAN+U can choose the wrong magnetic order, or give one to a crystal that really has none.", "A U can give moments to a compound with one d electron that really has none, as it does the metal SrVO₃, and VO₂, whose ions really pair."], "caution": "Some of these results are doubtful; see the notes after them.", "structure": {"origin_choice": 2, "cell": {"a": 5.154, "c": 10.831}, "sites": [["Lu", "4a", 0, 0.25, 0.125], ["W", "4b", 0, 0.25, 0.625], ["O", "16f", 0.1808, 0.0095, 0.2913]], "relaxed_in": "r²SCAN+U (U = 3 eV on W)", "starting_structure": "a calculated one from the Alexandria database"}, "values": {"has_imaginary_modes": true, "most_imaginary_frequency_cm-1": -61, "most_imaginary_at": "Γ", "highest_frequency_cm-1": 842, "optical_frequencies_at_gamma_cm-1": [-61, 48, 110, 110, 124, 124, 159, 159, 160, 168, 168, 185, 197, 282, 303, 327, 328, 333, 375, 376, 418, 418, 419, 476, 543, 645, 652, 653, 711, 717, 717, 817, 834], "frequencies_at_zone_boundary_cm-1": {"q = (1/2, 0, 1/2)": [-51, -46, 88, 102, 117, 118, 125, 132, 138, 145, 146, 155, 179, 188, 196, 242, 272, 288, 307, 319, 362, 372, 405, 412, 447, 450, 469, 490, 639, 654, 672, 711, 738, 811, 819, 839], "q = (0, 0, 1)": [32, 32, 34, 36, 72, 72, 116, 117, 130, 130, 149, 149, 163, 163, 237, 238, 276, 276, 308, 309, 387, 387, 425, 426, 438, 438, 493, 494, 652, 653, 720, 720, 737, 737, 825, 826], "q = (1/2, 1/2, 0)": [69, 71, 85, 85, 93, 93, 107, 107, 144, 145, 174, 174, 182, 182, 213, 213, 301, 302, 316, 316, 370, 370, 403, 403, 438, 438, 475, 476, 655, 655, 680, 680, 764, 764, 835, 836]}, "dispersion_cm-1": {"(ζ, 0, 0)": {"ζ = 0": [-61, 0, 0, 0, 48, 110, 110, 124, 154, 159, 159, 160, 168, 185, 197, 232, 282, 303, 327, 328, 333, 375, 399, 418, 418, 419, 476, 543, 645, 653, 711, 717, 717, 817, 829, 834], "ζ = 1/2*": [-58, -42, 65, 101, 113, 119, 123, 135, 137, 145, 149, 154, 179, 189, 199, 242, 254, 294, 318, 320, 352, 401, 406, 412, 431, 444, 463, 498, 637, 657, 672, 709, 740, 811, 820, 838], "ζ = 1": [32, 32, 34, 36, 72, 72, 116, 117, 130, 130, 149, 149, 163, 163, 237, 238, 276, 276, 308, 309, 387, 387, 425, 426, 438, 438, 493, 494, 652, 653, 720, 720, 737, 737, 825, 826]}, "(ζ, ζ, 0)": {"ζ = 0": [-61, 0, 0, 0, 48, 110, 110, 124, 146, 159, 159, 160, 168, 185, 197, 211, 282, 303, 327, 328, 333, 375, 416, 418, 418, 419, 476, 543, 645, 653, 711, 717, 717, 804, 817, 834], "ζ = 1/4*": [-40, 28, 48, 64, 107, 115, 125, 134, 134, 148, 151, 159, 180, 183, 201, 251, 255, 295, 325, 332, 335, 383, 401, 420, 429, 430, 468, 511, 650, 657, 685, 701, 726, 808, 823, 838], "ζ = 1/2": [69, 71, 85, 85, 93, 93, 107, 107, 144, 145, 174, 174, 182, 182, 213, 213, 301, 302, 316, 316, 370, 370, 403, 403, 438, 438, 475, 476, 655, 655, 680, 680, 764, 764, 835, 836]}, "(0, 0, ζ)": {"ζ = 0": [0, 0, 0, 48, 68, 110, 110, 124, 124, 159, 159, 160, 168, 168, 197, 270, 303, 314, 327, 328, 333, 375, 376, 418, 418, 476, 491, 544, 652, 653, 711, 717, 717, 732, 824, 834], "ζ = 1/2*": [23, 24, 33, 48, 82, 91, 91, 128, 128, 147, 148, 154, 169, 170, 213, 266, 295, 295, 301, 312, 364, 384, 385, 429, 429, 465, 489, 524, 652, 653, 718, 719, 723, 737, 822, 832], "ζ = 1": [32, 32, 34, 36, 72, 72, 116, 117, 130, 130, 149, 149, 163, 163, 237, 238, 276, 276, 308, 309, 387, 387, 425, 426, 438, 438, 493, 494, 652, 653, 720, 720, 737, 737, 825, 826]}}, "density_of_states": {"bin_width_cm-1": 50, "percent_of_modes": [2, 8, 15, 12, 5, 5, 7, 6, 8, 6, 1, 0, 3, 6, 5, 2, 6], "percent_imaginary": 3.3}, "mean_frequency_cm-1": null, "zero_point_energy_meV_per_atom": null, "vibrational_entropy_J_per_K_mol_atoms": null, "isochoric_heat_capacity_J_per_K_mol_atoms": null}, "ground_state": {"method": "r²SCAN+U", "program": "our DFT code", "energy_above_hull_meV_per_atom": 38, "magnetic_order": "antiferromagnetic"}, "notes_on_the_results": {"notes": ["There are imaginary modes at 5 of the 8 wavevectors that were calculated. The lowest calculated mode is 61i cm⁻¹ at Γ. It has 44% of its kinetic energy on W, 37% on O and 19% on Lu. O moves furthest. So the crystal would distort at 0 K, unless zero-point motion prevents it. Heat can make such a structure stable, which harmonic phonons can't show.", "The optical frequencies at Γ are without the shift of the longitudinal modes, which takes none above the highest.", "The sums over the modes don't count as values, since they need every mode to be real. With every imaginary mode, which is 3.3% of all, taken as a real one of the same size, the sums over the zone give a mean frequency of 349 cm⁻¹, a zero-point energy of 64.9 meV per atom, and at 298 K an entropy of 23.2 and a heat capacity of 19.1 J/(K·mol of atoms). The lowest gap in the spectrum runs from 544 to 634 cm⁻¹.", "The forces are those of its calculated antiferromagnetic order at 0 K.", "The remaining notes are on the crystal's structure and ground state.", "Another structure of this formula, one from the Materials Project in space group P2/c, lies 29 meV per atom below the crystal."]}, "run_times": {"this_property": ["Our DFT code, r²SCAN+U single point, 163 runs (spin-polarised): from 27 s (24 atoms, 108 k-points) to 2.2 min (48 atoms, 54 k-points) on 16 vCPUs (AMD EPYC), summing to 3.4 h.", "Our DFT code, PBEsol+U single point, 3 runs (24 atoms, spin-polarised): from 9 s (40 k-points) to 33 s (160 k-points) on 16 vCPUs (AMD EPYC), summing to 52 s.", "Our DFT code, PBEsol+U single point, 2 runs (24 atoms, 24 k-points, spin-polarised, light settings): 13 to 15 s each on 4 vCPUs (AMD EPYC).", "Our DFT code, PBEsol+U search for the lowest filling of the orbitals, 2 runs (24 atoms, 12 k-points, spin-polarised, light settings): 23 s to 1.7 min each on 4 vCPUs (AMD EPYC).", "Our DFT code, PBEsol+U relaxation, 2 runs (24 atoms, spin-polarised): 14 s (32 k-points, 2 steps) and 37 s (40 k-points, 10 steps) on 16 vCPUs (AMD EPYC).", "Our DFT code, PBEsol+U single point with band energies, 2 runs (24 atoms, 160 k-points, spin-polarised): 25 s (bands at 16 k-points) and 42 s (bands at 102 k-points) on 16 vCPUs (AMD EPYC).", "Our DFT code, PBEsol+U DFPT permittivity and Born charges with their ground state (24 atoms, 64 k-points, 64-point k-mesh for the field's response in a reduced basis, spin-polarised): 7.3 min on 16 vCPUs (AMD EPYC).", "phonopy, phonon spectrum and thermal properties from given force constants (12 atoms): 7 s on 4 vCPUs (AMD EPYC).", "phonopy, phonon density of states from given force constants (12 atoms): 3 s on 4 vCPUs (AMD EPYC).", "phonopy, phonon dispersion from given force constants (12 atoms): 2 s on 4 vCPUs (AMD EPYC).", "Together these used 56 vCPU-hours."]}}